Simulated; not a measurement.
{"formula": "CeHf3O8", "space_group": "P-1", "property": "point defect", "of": {"defect": "Ni on Hf's site", "site": ["Hf", "2i", 0.2225, 0.7101, 0.4822]}, "method": {"name": "r²SCAN supercell at one k-point, searched from several starting structures in PBEsol, corrected for its size, and set against HSE06's band edges", "program": "VASP 6.6.1, with our DFT code for the band edges and the permittivity, and pydefect 0.10.1 for the correction", "known_error": "Twenty-nine levels of Ti to Cu, nearly all in tetrahedral semiconductors, were 0.2 eV from measured ones on average, but both in gaps of over 3.5 eV were 0.8 too high; formation energies were 0.5 eV off for Schottky and Frenkel pairs, nearly all in halides, and a like calculation of neutral oxygen vacancies was 0.8 eV off."}, "notes": ["The band edges are HSE06's, by our DFT code, 3.9 eV apart. Aligned by the mean electrostatic potential, HSE06's valence-band top lies 0.66 eV below r²SCAN's, and its conduction-band bottom 0.93 eV above r²SCAN's, whose gap is 2.34 eV with the supercell's settings. These values leave out spin–orbit coupling, which narrows the ground state's gap by 0.09 eV. Unless it is said below, a deep level stays put while those edges move, so its depth changes by that edge's shift.", "Only the nearest neighbours are listed, so longer bonds may be left out.", "The remaining notes are on the crystal's structure and ground state.", "The gap in r²SCAN is typically 20 to 30% too narrow, by our tests."], "caution": "Some of these results are doubtful; see the notes after them.", "values": {"stable_charges": null, "transition_levels": null}, "structure": {"cell": {"a": 5.239, "b": 5.429, "c": 10.404, "alpha": 89.47, "beta": 88.98, "gamma": 82.34}, "sites": [["Ce", "2i", 0.2369, 0.2131, 0.2633], ["Hf", "2i", 0.2225, 0.7101, 0.4822], ["Hf", "2i", 0.2289, 0.2222, 0.7698], ["Hf", "2i", 0.2333, 0.7095, 0.9865], ["O", "2i", 0.0119, 0.4838, 0.1216], ["O", "2i", 0.0455, 0.9601, 0.1212], ["O", "2i", 0.0505, 0.465, 0.6238], ["O", "2i", 0.065, 0.9808, 0.6203], ["O", "2i", 0.4281, 0.9067, 0.8629], ["O", "2i", 0.4434, 0.8539, 0.3464], ["O", "2i", 0.4483, 0.3687, 0.4094], ["O", "2i", 0.4683, 0.3985, 0.8906]], "relaxed_in": "r²SCAN", "starting_structure": "an ordered model of a disordered alloy, made by putting other elements into a structure from the Materials Project or the Crystallography Open Database and relaxing it with the learned potential PET-OMat"}, "ground_state": {"method": "r²SCAN", "program": "our DFT code", "energy_above_hull_meV_per_atom": 62, "magnetic_order": "none"}, "notes_on_the_results": {"notes": ["Charges from +4 to −4 were calculated, in a supercell of 96 atoms whose images lie 10.9 Å apart. There, at one mean-value k-point, away from Γ, VASP relaxed 52 defect structures with PBEsol, and then, with r²SCAN, the best at each charge that the defect held. A relaxation stops, often at its first step in the second functional, once it is predicted to gain under 4 meV more in the first or 8 meV in the second, and that gain is counted. One that runs out of steps may have up to 50 meV left. The size correction (after Kumagai and Oba) uses a static permittivity of 20 to 31 by axis. Of three sites it is on the one that is lowest at a charge of −2, by 0.14 and 0.32 eV in PBEsol. Its other charges were started only there, and on another site its levels may differ.", "The defect's levels aren't settled, since at a charge of −3 and −4 a run didn't finish or didn't settle.", "The study goes on without counting those runs of the defect, so none of the numbers below is settled. That leaves no calculated state at a charge of −3 and −4, though one there may be stable. It may lie far lower, so any formation energy below may be far too high, and any charge beyond those that were calculated is a guess. As the Fermi level rises through the gap, the defect's charge goes from +4 to 0, then −1, then −2. (+4/0) lies 1.05 eV above the valence-band top and 2.87 eV below the conduction-band bottom. It takes more than one electron at once (negative U), and there the charge +3 lies 0.07 eV higher, +2 lies 0.27 eV higher and +1 lies 0.27 eV higher. (0/−1) lies 1.46 eV above the valence-band top and 2.46 eV below the conduction-band bottom. (−1/−2) lies 1.90 eV above the valence-band top and 2.02 eV below the conduction-band bottom.", "At a charge of −2, with two unpaired electrons and 84% of the atoms' spin on one Ni, it has 5 O at 1.97 to 2.18 Å, where Hf had 7 O at 2.03 to 2.36 Å (of which 2 O are now 2.65 to 3.03 Å away), and lies 0.4 Å off the site. At a charge of −1, with one unpaired electron and 77% of the atoms' spin on one Ni, it has 5 O at 1.84 to 2.01 Å, where Hf had 7 O at 2.03 to 2.36 Å (of which 2 O are now 2.78 to 3.12 Å away), and lies 0.5 Å off the site. At a charge of 0, it has 5 O at 1.80 to 1.99 Å, where Hf had 7 O at 2.03 to 2.36 Å (of which 2 O are now 2.65 to 3.15 Å away), and lies 0.5 Å off the site. At a charge of +4, it has 6 O at 1.84 to 1.91 Å, where Hf had 7 O at 2.03 to 2.36 Å (of which 1 O is now 2.72 Å away), and lies 0.5 Å off the site, and 2 O atoms have moved 0.8 to 1.1 Å off their sites, and two O have formed a bond of 1.43 Å.", "Formation energy, not settled: 2.21 eV with the Fermi level in mid-gap (−1.42 eV at the valence-band top and −1.72 eV at the conduction-band bottom), under the conditions of growth that favour the defect most, with chemical potentials, counted from the elements at 0 K, of −1.23 eV for Ni and −9.21 eV for Hf, in equilibrium with O₂ gas at 1000 K and 1 bar, solid HfO₂ from the Materials Project and solid NiO from the Materials Project. Where the energy is below zero, the defect would form until it had moved the Fermi level. These energies put the crystal 62 meV per atom above its competing phases of other formulas, so it is taken as level with them, which narrows the chemical potentials' range or fixes them.", "At a charge of −1 the defect can capture an electron from the conduction-band bottom, which frees 2.02 eV. Its luminescence isn't settled, since its levels aren't, so these numbers are only for information. The atoms then move, by 2.3 amu^½ Å in mass-weighted distance, and give 0.91 eV to phonons, so the emission peaks at 1.11 eV. Of that relaxation, 0.25 eV is the correction for the cell's size, mostly for the ions' polarisation beyond it. The motion and its forces are only those within the cell. By the forces that set off that motion, the phonons' mean energy is 62 meV, and so the Huang–Rhys factor is 15. That makes the band 0.56 eV wide at half its height in the cold, and 0.61 eV at 300 K. The two states' parabolas cross 0.34 eV up, which is the classical barrier to capture without light. Any error in HSE06's gap passes into these energies.", "At a charge of −3 and −4 at least one starting structure didn't settle, or rearranged the whole cell, and is left out. Where Ni has a partly filled d or f shell, its levels are less sure, since r²SCAN misplaces such a shell. Much of the conduction-band bottom lies on Ce, whose 4f levels r²SCAN misplaces, so the defect's levels are less sure than usual."]}, "run_times": {"this_property": ["Our DFT code, r²SCAN single point (24 atoms, 40 k-points): 22 s on 4 vCPUs (AMD EPYC 9R45).", "Our DFT code, HSE06 single point with band energies (24 atoms, 50 k-points, bands at 3 k-points): 9.1 min on 16 vCPUs (AMD EPYC).", "Our DFT code, r²SCAN single point with band energies (24 atoms, 64 k-points, bands at 4 k-points): 18 s on 16 vCPUs (AMD EPYC).", "Our DFT code, r²SCAN DFPT Γ-point phonons, permittivity and Born charges with their ground state (24 atoms, 50 k-points, 72-point k-mesh for the field's response in a reduced basis): 28 min on 16 vCPUs (AMD EPYC).", "pydefect, finite-size charge corrections, 57 runs: 2 to 4 s each on 4 vCPUs, summing to 2.1 min.", "Its runs, timed or not, include those on the perfect crystal, and any on an element, but not those behind its hull of competing phases."]}}